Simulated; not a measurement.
{"formula": "Sr2(NO3)(OH)3", "space_group": "P-62m", "property": "point defect", "of": {"defect": "interstitial Sr"}, "method": {"name": "HSE06 supercell at one k-point, with the atoms held where r²SCAN left them after a search in PBEsol, and corrected for its size, with a higher spin's energy counted from its closed shell's by a second code", "program": "VASP 6.6.1, with our DFT code for the band gap and the permittivities, our DFT code for the energy of a higher spin against its closed shell, and pydefect 0.10.1 for the correction", "known_error": "This sort of defect wasn't checked systematically, but donors' levels deeper than 0.1 eV were 0.3 eV from measured ones on average, and anion vacancies' 0.5 eV. None of those checks against measurement had a state whose energy was counted from its closed shell's by a second code, as one is here."}, "notes": ["Charges from +2 to −2 were calculated, in a supercell of 72 atoms whose images lie 9.7 Å apart. There, at one mean-value k-point, away from Γ, VASP relaxed eleven defect structures with PBEsol, and then, with r²SCAN, the best at each charge that the defect held. A relaxation stops, often at its first step in the second functional, once it is predicted to gain under 4 meV more in the first or 8 meV in the second, and that gain is counted. One that runs out of steps may have up to 50 meV left. The size correction (after Kumagai and Oba) uses a static permittivity of 7.8 to 8.8 by axis.", "A charge more negative than 0 would be unusual for this defect, and isn't counted.", "The remaining notes are on the crystal's structure and ground state.", "The gap in r²SCAN is typically 20 to 30% too narrow, by our tests."], "caution": "Some of these results are doubtful; see the notes after them.", "structure": {"cell": {"a": 6.596, "c": 3.555}, "sites": [["Sr", "2c", "1/3", "2/3", 0], ["N", "1a", 0, 0, 0], ["H", "3g", 0.3082, 0, 0.5], ["O", "3f", 0.8102, 0, 0], ["O", "3g", 0.4543, 0, 0.5]], "relaxed_in": "r²SCAN", "starting_structure": "a measured one from the Crystallography Open Database"}, "values": {"host_band_gap_eV": 4.74, "stable_charges": [2, 1, 0], "further_charges_may_be_stable": true, "transition_levels": [{"charges": "+2/+1", "above_valence_band_eV": 2.34, "below_conduction_band_eV": 2.4}, {"charges": "+1/0", "above_valence_band_eV": 2.98, "below_conduction_band_eV": 1.76}]}, "ground_state": {"method": "r²SCAN", "program": "our DFT code", "energy_above_hull_meV_per_atom": 0, "magnetic_order": "none"}, "notes_on_the_results": {"notes": ["VASP then ran HSE06 on five of the defect's structures and on the perfect cell, with the atoms held. Those are the states that were stable in r²SCAN or might become so, and the hybrid hasn't tested any other charge. The valence-band top is the perfect cell's highest level, moved by r²SCAN's step from its k-point to the true top, and the gap of 4.7 eV is HSE06's by our DFT code.", "The study in r²SCAN has these doubts. At a charge of −1, but for the move of the conduction-band bottom to HSE06's, electrons are bound hardly more deeply than in the perfect crystal, if at all, and may lie on the host. So that charge isn't counted. Whether a charge more negative than 0 is stable isn't known, since that turns on an energy that this method can't give. The hybrid ran only on its structures, so a level beside a charge of −1 isn't settled here either.", "As the Fermi level rises through the gap, the defect's charge seems to go from +2 to +1, then 0, then −1, then −2. (+2/+1) lies 2.34 eV above the valence-band top and 2.40 eV below the conduction-band bottom. (+1/0) lies 2.98 eV above the valence-band top and 1.76 eV below the conduction-band bottom. (0/−1) isn't settled, and came out 3.92 eV above the valence-band top and 0.82 eV below the conduction-band bottom. (−1/−2) isn't settled, and came out 4.54 eV above the valence-band top and 0.21 eV below the conduction-band bottom.", "At a charge of +2, it has 7 O at 2.26 to 2.74 Å, 1 N at 2.50 Å and 2 H at 2.55 Å, and one O atom has moved 1.9 Å away from it. At a charge of +1, with one unpaired electron and 62% of the atoms' spin on one N and one O, it has 7 O at 2.33 to 2.61 Å, 2 H at 2.43 Å and 2 N at 2.54 to 2.71 Å, and one O atom has moved 1.1 Å away from it. At a charge of 0, with two unpaired electrons and 84% of the atoms' spin on two N and five O, it has 2 H at 2.34 Å, 9 O at 2.45 to 2.62 Å and 2 N at 2.57 Å, and 2 O atoms have moved 0.8 Å away from it. At a charge of −1, with one unpaired electron and 81% of the atoms' spin on one N and two O, it has 2 H at 2.21 Å, 9 O at 2.44 to 2.58 Å and 2 N at 2.56 to 2.67 Å, and one O atom has moved 1.0 Å away from it. At a charge of −2, it has 2 H at 2.23 Å, 9 O at 2.43 to 2.66 Å and 2 N at 2.63 to 2.73 Å, and one O atom has moved 1.0 Å away from it.", "Where a closed shell's last filled and first empty orbitals lay close in energy and were at least partly localised, our DFT code relaxed it in r²SCAN both without spin and as a triplet. For the charge of 0, where they lay 0.69 eV apart, the triplet was then relaxed in VASP too, and there it lies 0.31 eV lower than the closed shell, and so takes its place. Our DFT code then ran HSE06 on both spins, each held at its own structure in r²SCAN. The higher spin's energy is VASP's for the closed shell plus our DFT code's difference, and its atoms' spins are our DFT code's, by Hirshfeld's partition. In HSE06 the triplet at 0 is 0.32 eV lower than the closed shell, and takes its place. No state with opposed spins and no net moment was sought.", "At a charge of +1, HSE06 leaves a force of 1.2 eV/Å, net of any in the perfect cell, on an atom, so that state might gain up to some tenths of an eV by relaxing.", "That near the conduction-band bottom, and at so high a charge, (−1/−2) may not lie in the gap at all, given the error of the correction for the cell's size. At a charge of −1 or −2 the defect has more electrons than its kind usually holds. The extra electrons may be trapped on the host's atoms beside it, and no run shows whether they would be lower if trapped far away.", "Each charge's spin was chosen at a k-point that splits degenerate levels, and in PBEsol unless another came close there or a triplet was run as above, so a higher one may be the true one. Only its likeliest places were calculated, so a lower one may have been missed. Only the nearest neighbours are listed, so longer bonds may be left out.", "HSE06 often makes so wide a gap too narrow, by a few tenths of an eV or, in the widest, by over 2 eV, so levels may lie further from one edge or both than is given, and one just inside the true gap may be missed."]}, "run_times": {"this_property": ["Our DFT code, r²SCAN single point (12 atoms, 112 k-points): 6 s on 4 vCPUs (AMD EPYC).", "Our DFT code, HSE06 single point with band energies (12 atoms, 54 k-points, bands at 2 k-points): 23 s on 16 vCPUs (AMD EPYC).", "Our DFT code, r²SCAN single point with band energies (12 atoms, 200 k-points, bands at 4 k-points): 7 s on 4 vCPUs (AMD EPYC).", "Our DFT code, r²SCAN DFPT Γ-point phonons, permittivity and Born charges with their ground state (12 atoms, 112 k-points, further k-points of its own for the field's response): 17 s on 16 vCPUs (AMD EPYC).", "pydefect, finite-size charge corrections, 22 runs: 2 to 4 s each on 4 vCPUs, summing to 54 s.", "Our DFT code, r²SCAN relaxation of a supercell's atoms, to compare its spins, 2 runs (73 atoms, 1 k-point): 2.8 min (4 steps) and 23 min (spin-polarised, 16 steps) on 4 vCPUs (Intel Xeon).", "Our DFT code, HSE06 single point of a supercell, to compare its spins, 2 runs (73 atoms, 1 k-point): 58 s and 6.2 min (spin-polarised) on 4 vCPUs (Intel Xeon).", "Its runs, timed or not, include those on the perfect crystal, and the semilocal search for the defect's structures."]}}